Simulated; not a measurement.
{"formula": "LuNiGe3", "space_group": "Cmmm", "property": "orbital make-up of the electronic states", "method": {"name": "r²SCAN, with Löwdin's projections of the states", "program": "our DFT code", "known_error": "In our tests on 61 crystals, our DFT code and VASP agreed within 0.05 eV on a centre and 1 point on a share nine times in ten, but another choice of orbitals often changes a share by 10 to 60% of itself, and typically moves a centre by 0.1 eV, or by 0.3 for an early metal's d and 0.7 for a metal's p."}, "notes": ["Our DFT code projects the states on free atoms' orbitals, made orthogonal by Löwdin's method, and our own script averages over energy, so counts and shares are approximate.", "A shell's centre is the mean energy of the middle 80% of its filled states, over all its element's atoms, and its marks are the means around their 10% and 90% points. Its count includes its share of the bonds, so a formally empty shell has one too.", "Energies are from the Fermi level, and states are counted down to −12 eV, or −17 for Lu 5d, Ge 4s and Ge 4p. A shell may have gaps between its marks, so its centre is a mean and needn't be a level. Weight in a distant band can pull a mark far out, and the centre too.", "Densities of states are of both spins, and are converged to about 5%, except beside narrow peaks and in dips. Those at the Fermi level are averaged over about 0.1 eV, so beside a steep edge they take in its tail.", "The rest of the states lies in shells that aren't named, such as most elements' outer s, or in no orbital, as between the atoms. Most metals' empty p shells aren't projected on, so their neighbours' counts and shares take in part of that weight.", "The d shell of Lu is wide enough to take in part of the neighbours' states, so its weight in the filled states and at the Fermi level can be too high.", "r²SCAN puts Lu's filled 4f levels too high, so their centre is too shallow.", "These states are calculated without spin–orbit coupling, which would split Lu 4f."], "values": {"filled_shells": {"Lu 5d": {"electrons_per_atom": 2.3, "centre_eV": -3.28, "lower_mark_eV": -9.4, "upper_mark_eV": -0.5}, "Lu 4f": {"electrons_per_atom": 14.0, "centre_eV": -5.43, "lower_mark_eV": -5.5, "upper_mark_eV": -5.4}, "Ni 3d": {"electrons_per_atom": 8.9, "centre_eV": -2.77, "lower_mark_eV": -4.3, "upper_mark_eV": -1.4}, "Ge 4s": {"electrons_per_atom": 1.3, "centre_eV": -9.35, "lower_mark_eV": -12.1, "upper_mark_eV": -4.4}, "Ge 4p": {"electrons_per_atom": 2.8, "centre_eV": -4.01, "lower_mark_eV": -8.8, "upper_mark_eV": -1.2}}, "states_at_the_fermi_level_per_eV_per_atom": 0.25, "mean_states_per_eV_per_atom_in_ranges_from_the_fermi_level": {"−1.5 to 0 eV": 0.41, "−0.3 to 0 eV": 0.25, "0 to 0.3 eV": 0.23, "0 to 1.5 eV": 0.29}, "shares_at_the_fermi_level_percent": {"Ge 4p": 35, "Lu 5d": 33, "Ni 3d": 21, "Ge 4s": 6, "the rest": 4}, "states_at_the_fermi_level_per_eV_per_atom_of_its_element": {"Lu 5d": 0.41, "Lu 4f": 0.002, "Ni 3d": 0.26, "Ge 4s": 0.026, "Ge 4p": 0.14}}, "structure": {"cell": {"a": 4.044, "b": 21.333, "c": 4.014}, "sites": [["Lu", "4i", 0, 0.1685, 0], ["Ni", "4j", 0, 0.3887, 0.5], ["Ge", "4i", 0, 0.4425, 0], ["Ge", "4j", 0, 0.0579, 0.5], ["Ge", "4j", 0, 0.2831, 0.5]], "relaxed_in": "r²SCAN", "starting_structure": "a calculated one from the Materials Project"}, "ground_state": {"method": "r²SCAN", "program": "our DFT code", "energy_above_hull_meV_per_atom": 6, "magnetic_order": "none"}, "notes_on_the_results": {"notes": ["Within 1.5 eV of the Fermi level the density of states, per eV and atom and averaged over about 0.1 eV, is highest (0.65) at −1.30 eV. Within 1.5 eV of the Fermi level it is lowest (0.20) at +0.60 eV."]}, "run_times": {"this_property": ["Our DFT code, r²SCAN single point with density of states (10 atoms, 9×9×9 k-mesh, 4,624-point k-mesh for the density of states): 66 s on 16 vCPUs (AMD EPYC)."]}}